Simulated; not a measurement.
{"subject": "Segregation of B in place of Si to the metastable form of the coincidence interface of C54 TiSi2(001) with N-terminated TiN(111)", "series": ["Guests in place of Si at the metastable form of the coincidence interface of C54 TiSi2(001) with N-terminated TiN(111), in which the guest changes", "B in place of Si at the interfaces of TiSi2 (C54), in which the other material or the faces that meet changes"], "method": "Plane-wave PAW r²SCAN, at a cutoff of 510 eV, with no spin–orbit coupling, zero-point energy or entropy. The periodic cell has 253 sites and one guest for every 1.38 nm² of the interface, 12.6 Å from its images. Its size is fixed, and its second interface, whose atoms are held, is 11.9 Å away across the TiSi2. The learned potential PET-MAD proposed forms at the interface from 110 starts. r²SCAN relaxed 8 of those forms, mostly the likeliest to be lowest. The perfect crystal, in a cell of 96 sites, was searched likewise. Throughout, the perfect crystal included, the guest replaces one Si atom. It may prefer another sort of site, which isn't compared here. A guest beside a vacancy wasn't tried, and a large one may lie lower there. Nor was it tried on the sites of the TiN or inside that, where it may lie lower. Relaxations ran to 0.015 eV/Å, looser than the program's default, on 4 k-points with a Gaussian smearing of 0.25 eV. Each energy is a single point on 21 k-points, at a smearing of 0.15 eV, with a search for lower electronic states, extrapolated to no smearing. In those the program solves a few k-points and interpolates to the rest, which isn't its default, and the search's trials take a coarser mesh. The other cells' meshes are about as dense. The other methods are such single points on r²SCAN's lowest structures, scaled to their own volume of TiSi2: PBEsol (480 eV, lengths × 0.996) and RPBE (480 eV, lengths × 1.0114). Neighbours are an element's atoms up to 1.25 times as far as its nearest. A Bader charge is left out where the program warned that the basins are ill-defined. A segregation energy is a form's energy less that of the guest's lowest form in the perfect crystal, so a negative one means that the interface binds it. Whether the guest would dissolve or precipitate isn't tested.", "known_errors": "In our tests on 6 cases at interfaces, twice the area moved the lowest segregation energy by 0.04 eV on average (8% of the mean size, and at most 0.11 eV), and the change in the work of separation by 0.07 eV on average (8% of the mean size, and at most 0.18 eV). Harder searches on other potentials found a form over 0.05 eV lower, in the bulk or at the interface, in none of 20 random cases, and on the faces in 4 of 20. None of those tests had a compound wire or SiO2. ", "lab_check": "Too few measurements could be compared to pass or fail our segregation energies at interfaces. Against the only one, a loosely measured enthalpy at Al's interface with Al₂O₃, r²SCAN bound the guest too weakly, by 57% of the measured size.", "clean_interface": {"method": "r²SCAN", "surface_cells_of_wire_and_partner": [7, 19], "angle_between_their_shortest_lattice_vectors_deg": 4.2, "wire_strain_percent": 0, "partner_principal_strains_percent": [-3.1, -3.6], "wire_thickness_A": 11.9, "partner_thickness_A": 9.1, "wire_atoms_in_a_full_layer": 21, "wire_atoms_added_at_the_interface": -6, "wires_outer_layers": [{"atoms": 15, "spacing_from_the_partners_first_layer_A": 1.22}], "pairs_across_the_interface": {"Si-N": {"shortest_A": 1.71, "within_2.18_A": {"pairs_per_nm2": 15.3, "mean_A": 1.82}}, "Si-Ti": {"shortest_A": 2.61, "within_3.25_A": {"pairs_per_nm2": 13.1, "mean_A": 2.88}}, "Ti-N": {"shortest_A": 1.96, "within_2.77_A": {"pairs_per_nm2": 10.9, "mean_A": 2.06}}, "Ti-Ti": {"shortest_A": 2.81, "within_3.84_A": {"pairs_per_nm2": 10.9, "mean_A": 2.97}}}, "work_of_separation_J_m2": 3.77, "parted_face": "The faces keep the interface's own arrangement or number of atoms, so they aren't both perfect.", "work_of_adhesion_against_a_perfect_face_J_m2": 3.34, "work_of_parting_one_layer_within_the_wire_J_m2": 2.65, "found_by": "learned potentials' searches over translations and the number of the wire's formula units, with the lowest forms relaxed in r²SCAN. The orientation and termination were chosen, and the interface was kept sharp.", "antisites": "The clean interface already has Ti near a site of the crystal's Si (0.5 Å from the plane). Sites here are named by their atoms in the clean cell. So a guest or vacancy in such an atom's place is really on the other sublattice, and its binding includes that antisite's removal, while the other element in its place restores the crystal's order."}, "doubts": ["Some of these results are doubtful; see the notes after them."], "in_the_perfect_crystal": [{"form": "in place of Si", "r²SCAN": {"site_without_the_guest": {"neighbours": "5 Si at a mean 2.66 Å and 5 Ti at a mean 2.67 Å", "Voronoi_volume_A3": 13.9}, "guest_to_neighbours_A": {"Si": [2.34, 2.34, 2.54, 2.75, 2.75], "Ti": [2.48, 2.48, 2.72, 2.72, 2.75]}, "guest_Voronoi_volume_A3": 12.8, "largest_move_of_the_host_A": 0.17, "guest_Bader_charge_e": -0.91}}], "at_the_interface": [{"form": "off its site, 2.5 Å from the plane, with one Si site left empty 3.2 Å away", "such_places_per_nm2": 0.73, "r²SCAN": {"site_without_the_guest": {"neighbours": "4 Si at a mean 2.45 Å and 4 Ti at a mean 2.69 Å", "Voronoi_volume_A3": 13.8}, "guest_off_that_site_A": 3.2, "guest_to_neighbours_A": {"Si": [1.94, 1.97, 2.04], "Ti": [2.36, 2.37, 2.4]}, "guest_Voronoi_volume_A3": 11.2, "largest_move_of_the_host_A": 1.18, "guest_Bader_charge_e": -2.28, "segregation_energy_eV": -1.69}}, {"form": "in place of Si, 1.0 Å from the plane", "such_places_per_nm2": 0.73, "r²SCAN": {"site_without_the_guest": {"neighbours": "1 N at a mean 1.71 Å", "Voronoi_volume_A3": 14.1}, "guest_off_that_site_A": 0.48, "guest_to_neighbours_A": {"N": [1.42]}, "guest_Voronoi_volume_A3": 12.0, "largest_move_of_the_host_A": 0.29, "segregation_energy_eV": -1.62}}, {"form": "in place of Si, 0.7 Å from the plane", "such_places_per_nm2": 0.73, "r²SCAN": {"site_without_the_guest": {"neighbours": "2 N at a mean 1.77 Å", "Voronoi_volume_A3": 12.7}, "guest_off_that_site_A": 1.34, "guest_to_neighbours_A": {"N": [1.38]}, "guest_Voronoi_volume_A3": 12.8, "largest_move_of_the_host_A": 0.45, "guest_Bader_charge_e": 0.46, "segregation_energy_eV": -1.59}}, {"form": "off its site, 3.8 Å from the plane, with one Si site left empty 1.7 Å away", "such_places_per_nm2": 0.73, "r²SCAN": {"site_without_the_guest": {"neighbours": "6 Si at a mean 2.66 Å and 4 Ti at a mean 2.70 Å", "Voronoi_volume_A3": 14.8}, "guest_off_that_site_A": 1.74, "guest_to_neighbours_A": {"Si": [1.98, 2.0, 2.0], "Ti": [2.47, 2.5, 2.54, 2.61]}, "guest_Voronoi_volume_A3": 11.8, "largest_move_of_the_host_A": 0.34, "guest_Bader_charge_e": -2.23, "segregation_energy_eV": -1.44}}, {"form": "in place of Si, 1.0 Å from the plane", "such_places_per_nm2": 0.73, "r²SCAN": {"site_without_the_guest": {"neighbours": "1 N at a mean 1.73 Å and 3 Si at a mean 2.56 Å", "Voronoi_volume_A3": 14.0}, "guest_off_that_site_A": 0.55, "guest_to_neighbours_A": {"N": [1.4]}, "guest_Voronoi_volume_A3": 11.9, "largest_move_of_the_host_A": 0.21, "guest_Bader_charge_e": 0.43, "segregation_energy_eV": -1.37}}, {"form": "in place of Si, 1.1 Å from the plane", "such_places_per_nm2": 0.73, "r²SCAN": {"site_without_the_guest": {"neighbours": "1 N at a mean 1.75 Å and 3 Si at a mean 2.45 Å", "Voronoi_volume_A3": 14.0}, "guest_off_that_site_A": 0.58, "guest_to_neighbours_A": {"N": [1.42]}, "guest_Voronoi_volume_A3": 12.3, "largest_move_of_the_host_A": 0.36, "guest_Bader_charge_e": 0.32, "segregation_energy_eV": -1.29}}, {"form": "in place of Si, 0.6 Å from the plane (the tightest site)", "such_places_per_nm2": 0.73, "r²SCAN": {"site_without_the_guest": {"neighbours": "3 N at a mean 1.84 Å", "Voronoi_volume_A3": 11.3}, "guest_off_that_site_A": 1.4, "guest_to_neighbours_A": {"N": [1.4]}, "guest_Voronoi_volume_A3": 11.6, "largest_move_of_the_host_A": 0.24, "guest_Bader_charge_e": 0.07, "segregation_energy_eV": -0.88}}, {"form": "off its site, 3.8 Å from the plane, with one Si site (the roomiest) left empty 1.6 Å away", "such_places_per_nm2": 0.73, "r²SCAN": {"site_without_the_guest": {"neighbours": "5 Si at a mean 2.65 Å and 4 Ti at a mean 2.71 Å", "Voronoi_volume_A3": 16.2}, "guest_off_that_site_A": 1.64, "guest_to_neighbours_A": {"Si": [1.99, 2.01, 2.04], "Ti": [2.42, 2.51, 2.55, 2.63]}, "guest_Voronoi_volume_A3": 13.0, "largest_move_of_the_host_A": 0.33, "guest_Bader_charge_e": -2.07, "segregation_energy_eV": -0.8}}], "lowest_form": {"segregation_energy_eV": {"r²SCAN": -1.69, "PBEsol": -1.24, "RPBE": -1.49}, "agreement": "The methods agree on the sign. In r²SCAN, PBEsol and RPBE the interface binds the guest. They span 0.45 eV, or 27% of the largest."}, "cohesion": {"method": "The cell is parted between its two materials by 13 Å of vacuum, with a dipole correction, and relaxed. The change in the work of separation is the guest's energy on the faces less that in its lowest form at the interface (Rice and Wang's measure), so a positive one strengthens it and a negative one embrittles it. This is ideal brittle parting, with no plasticity, and it matters only as far as the guest gathers there. r²SCAN relaxed 5 of the potential's forms on the faces. The two materials stay joined at the cell's second interface.", "lab_check": "This sort missed its lab check, of the sign of a guest's effect on adhesion. With the guest in the lowest form that counted on either face, r²SCAN (in some cases r²SCAN+rVV10) had the right sign in 12 of 13 cases where it lowers a measured adhesion, and in 6 of 11 where it raises one (3 of 11 before we found values on oxides' faces unsound, and stopped counting them). With the guest kept on the wire's face those were 9 of 13 and 9 of 11. Most of the measurements are loose, and a bare face can be far more reactive than a real one.", "doubts": ["Some of these results are doubtful; see the notes after them."], "with_the_guest_on_the_face_of_the_wire": {"form": "in place of Si, 3.5 Å beneath the outermost plane of the face of TiSi2", "r²SCAN": {"site_without_the_guest": {"neighbours": "4 Si at a mean 2.44 Å and 4 Ti at a mean 2.74 Å", "Voronoi_volume_A3": 14.9}, "guest_off_that_site_A": 0.53, "guest_to_neighbours_A": {"Si": [2.05, 2.05, 2.06, 2.11], "Ti": [2.43, 2.48, 2.64, 2.69]}, "guest_Voronoi_volume_A3": 9.9, "largest_move_of_the_host_A": 1.01, "guest_Bader_charge_e": -2.15, "change_in_work_function_eV": -0.18, "segregation_energy_eV": -2.12}, "change_in_work_of_separation_eV_per_guest": {"r²SCAN": -0.42, "PBEsol": -0.96, "RPBE": -0.48}, "at_this_coverage": {"r²SCAN": {"J_m2": -0.05, "percent_of_the_clean_work": -1.3}}, "agreement": "The methods agree on the sign. In r²SCAN, PBEsol and RPBE it lowers the work of this parting, which may not be the easiest. They span 0.54 eV, or 56% of the largest."}, "with_the_guest_on_the_face_of_the_other_material": "No form there counted, so there's no value, though that parting may be the easier one.", "notes_on_the_results": {"doubts": ["Relaxed again without the guest, the host of the form on the TiSi2 ends in another form, 0.57 eV below the clean parted cell in r²SCAN. The guest's energies there count from that host. If it takes that form only once the guest has gone, they're too high by as much.", "A form that counts on the faces moves three or more of the host's atoms by over 0.6 Å in this narrow cell, so its energy may depend on the coverage. ", "In r²SCAN, on the faces, the cell without the guest is magnetic, which may be an artefact.", "The clean TiSi2 parts more easily within itself, so this isn't where the joint would break, and its own atoms may also gain by staying on the other face.", "So its faces are metastable, and the value of a guest that disturbs them is unsure by up to about 1.8 eV."]}}, "structure": {"about": "The lowest form at the interface, relaxed in r²SCAN, in Å, from the guest outwards. The interface is normal to z.", "cell": [[11.873, 4.132, 0.0], [2.315, 12.397, 0.0], [0.235, 0.012, 21.025]], "atoms": "B 0.00 0.00 0.00; Si 0.13 1.90 -0.37; Si -0.86 -0.04 1.78; Si 0.92 -1.74 -0.53; Ti -2.32 0.23 -0.36; Ti 2.34 0.28 -0.27; Ti -0.08 0.23 -2.38; N -0.29 -1.44 2.74; Si -0.76 -2.89 1.78; N -1.28 1.14 3.04; Si -2.35 -2.60 -0.19; Si 2.32 -1.07 -2.44; Si -0.11 -2.59 -2.50; Si -2.46 -1.20 -2.41; Si 2.91 -1.70 1.40; Si 2.94 0.93 2.03; Si 2.32 1.70 -2.42; Si -3.25 -1.16 1.49; N 1.68 1.02 3.22; Si -2.34 2.96 -0.36; Si -2.40 1.65 -2.45; Si 2.34 3.04 -0.21; Ti -2.78 1.95 1.87; Si -0.08 3.00 -2.50; Ti -0.12 -3.99 -0.33; Ti 0.13 0.30 4.32; Si 1.68 -3.75 1.48; Ti -0.07 4.42 -0.31; N -3.02 -1.24 3.20; N 2.92 -1.58 3.18; Si 1.15 -0.43 -4.59; Si -1.29 0.91 -4.60; N 0.26 3.70 3.14; Si -4.65 1.58 -0.18; Si 4.77 -1.24 -0.21; Si 4.68 1.63 -0.20; Ti -1.57 -2.14 4.35; Si -4.96 -1.19 -0.16; Ti 2.33 -3.90 -2.33; Ti 1.40 -2.32 4.33; Ti -1.26 -1.81 -4.61; Si -0.97 4.59 2.06; Ti 1.86 4.31 2.05; N -1.58 -3.80 3.09; Ti -2.44 -3.88 -2.42; Ti -2.84 0.48 4.34; Ti 4.66 0.24 -2.35; N 1.32 -3.97 3.19; Ti 1.12 2.28 -4.61; Ti -1.11 2.84 4.33; Ti -4.80 0.22 -2.36; Ti 3.00 0.04 4.46; Ti 1.69 2.68 4.35; N 4.38 0.85 3.09; N -4.21 1.47 3.15; N -2.50 3.90 2.92; Ti 2.30 4.39 -2.43; Ti -2.44 4.37 -2.39; Si 1.14 -3.23 -4.52; N 3.28 3.45 3.18; N -1.41 -0.47 5.56; Si 3.45 0.89 -4.56; Si 4.69 -2.52 -2.30; Si -3.58 -0.45 -4.55; N 1.46 -0.68 5.60; Si -0.08 -5.34 -2.41; Si -4.76 -2.50 -2.35; Si -2.56 -5.32 -0.37; N 0.21 1.93 5.60; Si 4.63 2.96 -2.34; Ti 3.51 -1.85 -4.49; Ti -1.51 -5.48 1.89; Si -1.28 3.66 -4.58; Si -4.83 2.94 -2.34; Ti 4.78 -3.96 -0.20; Si 2.33 5.77 -0.16; Ti -4.83 -3.96 -0.24; Ti -3.67 2.27 -4.54; Si -0.05 5.77 -2.43; N -0.14 -3.05 5.57; Ti 4.67 4.38 -0.20; Ti -0.20 -4.75 4.35; Ti -4.46 -1.93 4.37; Si -1.19 -4.55 -4.57; N -2.64 2.14 5.61; Ti 4.23 -2.55 4.37; Si -3.67 -3.20 -4.55; N -4.60 -3.67 3.16; N 3.07 1.73 5.68; Si 4.71 4.16 2.28; Ti -5.91 -2.54 2.03; Ti -4.02 3.08 4.46; N 4.27 -4.19 3.17; Ti 4.51 2.47 4.49; Si 3.53 3.67 -4.56; Si -1.26 -0.35 -6.72; Si 1.07 5.04 -4.56; Si 1.08 0.87 -6.79; Ti 0.45 5.31 4.47; Ti -3.16 -4.47 4.34; Ti -0.03 -1.40 6.85; N -3.05 -2.86 5.61; N 1.95 5.97 3.17; Ti -1.31 1.19 6.81; N 2.74 -3.26 5.60; Ti 1.58 0.99 6.83; Ti 1.11 -1.86 -6.75; N -4.28 -0.27 5.65; N 4.35 -0.90 5.68; Si -4.73 -5.15 2.08; Ti -1.23 2.32 -6.82; N -1.05 4.53 5.63; N 1.83 4.35 5.64; N 5.97 3.22 3.21; Ti -2.90 -1.20 6.85; Si 3.50 -0.50 -6.66; Si -1.28 -3.21 -6.71; Ti 3.32 5.14 4.43; Si -4.83 -5.33 -2.34; N -3.32 -6.16 2.90; Ti 2.85 -1.60 6.86; Si 1.11 3.72 -6.64; Si -3.71 0.85 -6.71; Ti 5.86 2.32 -4.50; Ti 0.32 3.64 6.85; Si 4.71 5.76 -2.37; Ti 3.46 2.27 -6.77; Ti -3.68 -1.86 -6.80; Ti -1.63 -3.81 6.84; N -1.75 -5.43 5.61; Ti 1.23 -3.99 6.83; N 0.09 0.26 8.06; Si 1.20 -4.55 -6.64; Si 3.47 -3.27 -6.60; N 4.83 5.71 3.23; Ti -4.15 1.41 6.91; Si -4.80 -6.69 -0.09; Ti -2.54 3.83 6.88; Ti -3.62 -5.96 -4.51; Ti 4.48 0.78 6.95; Ti 3.21 3.41 6.91; Si -3.61 3.74 -6.58; Si -1.27 5.06 -6.61; N 4.72 4.13 5.69; Si 4.66 7.08 -0.16; N -1.52 -2.15 8.08; N 1.35 -2.33 8.09; Ti 3.47 6.42 -4.52; N -2.77 0.46 8.12; N -5.93 -2.65 5.66; N -1.17 2.88 8.09; Ti -6.11 -4.30 4.41; N 2.95 0.07 8.16; N 1.70 2.68 8.10; Si -5.96 -4.57 -4.43; Si -3.56 -4.58 -6.63; Si -0.18 -1.09 -8.80; Si 5.80 5.04 -4.50; N -4.64 -5.23 5.63; Si 3.40 5.02 -6.65; Ti -4.52 -3.61 6.91; Ti -1.25 -5.93 -6.72; N -6.01 -6.05 3.04; Ti 4.15 -4.21 6.88; Ti 6.28 4.83 4.43; Ti 6.22 6.51 2.02; Si -0.09 1.43 -9.14; Ti 2.36 0.09 -9.03; Ti 1.95 6.01 6.91; N -0.27 -4.73 8.12; Ti -2.56 0.29 -9.06; Ti -1.37 -0.49 9.31; N -4.41 -1.92 8.15; N 3.48 6.75 5.65; Ti 0.20 1.93 9.28; Ti -4.72 -6.89 4.49; Si -6.07 -3.29 -6.50; Si 2.42 -2.57 -8.81; N 4.24 -2.53 8.13; Ti 1.45 -0.68 9.38; N -4.03 3.09 8.12; Si 5.87 3.75 -6.66; Si 2.29 3.26 -8.80; N 4.58 2.46 8.17; Ti 0.03 -3.92 -8.87; Si -2.58 -2.39 -9.05; N 0.44 5.29 8.14; Ti 6.10 3.15 6.92; Si -2.56 3.32 -8.82; Ti -3.24 -6.17 6.90; Ti -0.12 -3.06 9.34; N -3.14 -4.52 8.16; Ti -0.09 4.38 -8.84; Ti -2.65 2.12 9.35; Si 4.65 1.14 -8.75; Ti 4.99 7.47 4.35; Si 4.85 -1.25 -8.71; Ti 3.06 1.76 9.41; Si -4.62 1.90 -8.74; Si -6.26 -7.63 2.14; N 3.35 5.07 8.13; Ti -3.04 -2.84 9.34; Ti 4.86 5.79 6.89; Ti 2.73 -3.26 9.35; Ti -4.25 -0.25 9.44; Si -5.38 -1.44 -8.75; Ti 4.32 -0.88 9.41; Ti -1.06 4.54 9.40; Ti 1.82 4.36 9.37; Si -6.03 -7.39 -4.46; Si -2.46 -5.18 -8.84; N 1.24 1.06 -10.42; N -0.03 -1.44 10.50; N -1.42 1.18 -10.49; Ti -5.95 -5.97 -6.55; Ti -4.88 -3.91 -8.67; Ti 4.72 -3.81 -8.82; N 6.35 6.52 5.64; Si 2.23 5.76 -8.78; Si 5.87 7.81 -4.49; N 2.55 -1.62 -10.38; N -1.90 -3.83 -10.01; Ti 4.56 4.35 -8.88; N -3.01 -1.28 -10.41; Ti 5.82 6.43 -6.71; Ti -6.13 -5.96 6.90; Ti -1.74 -5.45 9.38; N 0.32 3.57 10.42; N -6.02 -4.30 8.18; N 1.25 -3.99 10.43; N 4.12 0.84 -10.44; Ti 4.73 4.14 9.40; N -4.32 1.35 -10.39; N -6.23 -7.61 5.63; N 6.23 4.83 8.16; N 3.00 3.42 -10.43; N -2.55 3.74 10.48; Ti -5.93 -2.61 9.45; N -4.74 -6.90 8.15; Ti -4.69 -5.23 9.45; Si -4.72 -6.69 -8.61; N -4.49 -3.58 10.46; N 4.12 -4.24 10.44; Ti 3.45 6.74 9.34; N 4.96 7.46 8.12; Si 4.57 6.98 -8.89; N 1.72 6.00 -10.49; N -3.50 -6.21 -9.97; N 5.89 3.26 -10.33; N 4.61 5.87 -10.37; Ti 6.37 6.51 9.40; N -6.49 -6.03 -10.34; Ti -6.25 -7.64 9.38"}, "notes_on_the_results": {"doubts": ["The clean interface is only metastable. "]}, "run_times": ["relaxations with the learned potential PET-MAD, which propose the guest's sites, 3 runs (96 to 253 atoms): 66 to 2,094 s each on 16 vCPUs (AMD EPYC, Intel Xeon).", "r²SCAN relaxation, 3 runs (96 atoms): 71 to 94 s each on 8 vCPUs (AMD EPYC).", "r²SCAN single point, with a search for lower electronic states, in the DFT code, 2 runs (96 atoms): 285 to 318 s each on 8 vCPUs (AMD EPYC).", "PBEsol stresses of the perfect crystal, for its lattice, in the DFT code (6 atoms): 76 s on 16 vCPUs (AMD EPYC).", "PBEsol single point, with a search for lower electronic states, in the DFT code, 2 runs (96 atoms): 182 to 282 s each on 8 vCPUs (AMD EPYC).", "RPBE stresses of the perfect crystal, for its lattice, in the DFT code (6 atoms): 59 s on 16 vCPUs (AMD EPYC).", "RPBE single point, with a search for lower electronic states, in the DFT code, 2 runs (96 atoms): 148 to 238 s each on 8 vCPUs (AMD EPYC, Intel Xeon).", "r²SCAN relaxation, 2 runs (253 atoms): 16 to 58 s each on one H200.", "r²SCAN relaxation, 9 runs (253 atoms): 344 to 1,080 s each on 16 vCPUs (AMD EPYC, AMD EPYC 9755, Intel Xeon).", "r²SCAN single point, with a search for lower electronic states, in the DFT code, 9 runs (253 atoms): 689 to 1,486 s each on 32 vCPUs (AMD EPYC, Intel Xeon).", "PBEsol single point, with a search for lower electronic states, in the DFT code (253 atoms): 1,357 s on 32 vCPUs (Intel Xeon).", "PBEsol single point, with a search for lower electronic states, in the DFT code, 2 runs (253 atoms): 36 to 53 s each on one H200.", "RPBE single point, with a search for lower electronic states, in the DFT code (253 atoms): 457 s on 32 vCPUs (AMD EPYC).", "RPBE single point, with a search for lower electronic states, in the DFT code, 2 runs (253 atoms): 35 to 61 s each on one H200.", "r²SCAN relaxation, 5 runs (253 atoms): 1,436 to 9,058 s each on 32 vCPUs (AMD EPYC, Intel Xeon).", "r²SCAN relaxation, 5 runs (253 atoms): 68 to 248 s each on one H100.", "r²SCAN single point, with a search for lower electronic states, in the DFT code (253 atoms): 93 s on one H200.", "r²SCAN single point, with a search for lower electronic states, in the DFT code, 4 runs (253 atoms): 100 to 144 s each on one H100.", "PBEsol single point, with a search for lower electronic states, in the DFT code, 4 runs (253 atoms): 65 to 80 s each on one H100.", "RPBE single point, with a search for lower electronic states, in the DFT code, 4 runs (253 atoms): 69 to 89 s each on one H100."]}